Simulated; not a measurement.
{"formula": "Sr3PdSn3Bi2", "space_group": "P-62m", "property": "optical response and colour of a metal", "method": {"name": "r²SCAN+rVV10", "program": "dft", "known_error": "In our tests on 21 metals, its reflectance near 633 nm missed the measured one by 4 percentage points in the median, but by 19 to 28 in copper, TiN and AuAl₂, and in an earlier test by 38 in VN."}, "notes": ["The spectrum is that of independent particles, without local fields or spin–orbit coupling. The free electrons' damping isn't calculated, but taken as 0.1 eV. The transitions between bands are smeared by 0.1 eV, and their lifetimes, which would smooth peaks and dips, are left out.", "A reflectance is a flat surface's at normal incidence, and the colour is that of its mirror reflection in daylight. They and ε are means over polarisations. The film is free-standing and has that mean ε, and the sunlight is AM1.5G. The sphere is far smaller than the wavelength, and a value for a range is a mean over photon energy. The dip is the lowest clear local minimum from 390 to 750 nm, and its place is only rough.", "The lowest plasmon is taken as the first energy at which ε₁ rises through zero with an ε₂ under 2, or under 5 if that zero is sharp. The strongest peak of energy loss can lie far higher. Over 8 eV ε₁ often grazes zero, so the plasmon can be many eV wide, and another zero could have counted. Its energy hasn't been tested against measurement."], "values": {"unscreened_plasma_energy_of_free_electrons_eV": 4.02, "least_unscreened_plasma_energy_over_polarisations_eV": 3.59, "polarisation_of_plasmon_and_onset": "across c", "lowest_plasmon_eV": 11.16, "interband_onset_eV": null, "reflectance_percent": {"450 nm": 55, "550 nm": 47, "633 nm": 43, "650 nm": 43}, "permittivity_at_633_nm": {"ε1": 1.7, "ε2": 14}, "dip_in_reflectance": {"wavelength_nm": 670, "reflectance_percent": 42}, "interband_ε2": {"0.5 eV": 51, "0.75 eV": 28, "1 eV": 18, "1.25 eV": 14, "1.5 eV": 15, "2 eV": 14, "3 eV": 10, "5 eV": 7.3}, "colour_CIELAB": {"L*": 74, "a*": 0, "b*": -7, "C*": 7}, "sunlight_absorbed_by_an_opaque_piece_percent": 46, "daylight_through_a_10_nm_film_percent": 29, "width_of_hyperbolic_range_eV": 0.0, "absorption_of_a_small_sphere_in_water_um2_per_um3": {"400 to 700 nm": 15, "700 to 1350 nm": 9.7}, "mean_interband_ε2_from_800_to_2500_nm": 22}, "structure": {"cell": {"a": 8.22, "c": 4.571}, "sites": [["Sr", "3f", 0.3907, 0, 0], ["Pd", "1a", 0, 0, 0], ["Sn", "3g", 0.7805, 0, 0.5], ["Bi", "2d", "1/3", "2/3", 0.5]], "relaxed_in": "r²SCAN+rVV10", "starting_structure": "a calculated one from the Alexandria database"}, "ground_state": {"method": "r²SCAN+rVV10", "program": "dft", "energy_above_hull_meV_per_atom": 63, "magnetic_order": "none"}, "notes_on_the_results": {"notes": ["The free electrons' plasma energy is 4.02 eV (4.2 across c and 3.6 along c). The plasmon is given for light polarised across c, where the crystal conducts best. That polarisation's ε₁ first rises through zero at 1.84 eV, but with an ε₂ of 19 that is too damped to count as a plasmon. The lowest zero that is sharp, or has little loss, is the plasmon at 11.16 eV.", "For light polarised across c, the ε₂ of the transitions between bands is already over 1 at 0.3 eV, the lowest energy that is looked at, so no onset is given. A clear window, in which it stays under 1 just above the plasmon, is looked for only where the plasmon lies under 5 eV.", "At 633 nm, by axis, ε is −0.35 + 20i across c and 5.8 + 3.8i along c. Depending on the polarisation, it reflects 54% across c and 22% along c, a contrast of 32 points.", "Between 0.5 and 5 eV, a small sphere of it in water absorbs with its most prominent peak at 1.22 eV, where its cross-section for each volume is 12 μm² per μm³ and ε is −2.5 + 5.5i for the polarisation that absorbs most. By 5 eV that cross-section has risen further, to 79. The sphere's plasmon needs ε₁ near −3.5 and a small ε₂.", "From 1.93 eV to 5.08 eV, ε₁ is negative for one polarisation and positive for another, and that is the widest of several such stretches. But to count as hyperbolic it has to be larger in size than ε₂ in both, and no such range is 0.05 eV wide. Within that stretch it comes nearest at 2.72 eV, where ε is −8.9 + 14i across c and 7.3 + 12i along c."]}, "run_times": {"this_property": ["r²SCAN+rVV10 single point with independent-particle optics (9 atoms, 270 k-points, 155 bands, k·p interpolation between the k-points): 97 s on 4 vCPUs (AMD EPYC)."]}}